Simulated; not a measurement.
{"formula": "BaMg2MnSe4", "space_group": "Cmcm", "property": "electric field gradients and quadrupole couplings", "method": {"name": "r²SCAN+rVV10", "program": "dft", "known_error": "In our tests on 74 crystals, none a known magnet or with a U, 83 quadrupole couplings lay typically 10% from the measured ones, but small ones can be far off, and in four salts with nearly degenerate d orbitals Fe's Mössbauer splittings were mostly 1.6 to 3 times too large."}, "notes": ["The gradients are for atoms at rest. Vzz is the tensor's principal value of largest size. A coupling is the size of eQVzz/h, for the isotope's tabulated quadrupole moment Q (Stone, IAEA, INDC(NDS)-0833, 2021). A site's number counts its element's sites in the structure's order.", "The gradients are those of the magnetic state, whose order, uneven filling of the orbitals or slight distortion can give a site a gradient or an asymmetry that the structure's symmetry forbids. Where it makes a site's atoms differ, the largest is given. An NQR line leaves out the hyperfine field of that order, which would split it.", "The remaining notes are on the crystal's structure and ground state.", "Without a U, the gap in r²SCAN+rVV10 of a compound with moments on an open d shell can be several times too narrow.", "r²SCAN+rVV10 can choose the wrong magnetic order, or give one to a crystal that really has none."], "caution": "Some of these results are doubtful; see the notes after them.", "structure": {"cell": {"a": 4.092, "b": 13.781, "c": 13.846}, "sites": [["Ba", "4c", 0, 0.1216, 0.25], ["Mg", "8f", 0, 0.3746, 0.0499], ["Mn", "4c", 0, 0.8447, 0.25], ["Se", "4a", 0, 0, 0], ["Se", "4c", 0, 0.4431, 0.25], ["Se", "8f", 0, 0.2594, 0.607]], "relaxed_in": "r²SCAN+rVV10", "starting_structure": "a calculated one from the Alexandria database"}, "values": {"sites": {"Ba": {"Vzz_1e21_V_per_m2": 1.81, "asymmetry": 0.4, "isotope": "137Ba", "quadrupole_coupling_size_MHz": 10.3, "highest_NQR_line_MHz": 5.3}, "Mg": {"Vzz_1e21_V_per_m2": 0.43, "asymmetry": 0.26, "isotope": "25Mg", "quadrupole_coupling_size_MHz": 2.08, "highest_NQR_line_MHz": 0.615}, "Mn": {"Vzz_1e21_V_per_m2": 0.176, "asymmetry": 0.6, "Vzz_axis": "at 86° to its shortest bond (to Se)", "isotope": "55Mn", "quadrupole_coupling_size_MHz": 1.41, "highest_NQR_line_MHz": 0.397}, "Se1": {"Vzz_1e21_V_per_m2": -7.81, "asymmetry": 0.98}, "Se2": {"Vzz_1e21_V_per_m2": -3.08, "asymmetry": 0.53}, "Se3": {"Vzz_1e21_V_per_m2": 5.54, "asymmetry": 0.44}}}, "ground_state": {"method": "r²SCAN+rVV10", "program": "dft", "energy_above_hull_meV_per_atom": 83, "magnetic_order": "antiferromagnetic"}, "notes_on_the_results": {"notes": ["By Löwdin's projections, Mn's d orbitals hold 5.47 electrons, and dxy + dx²−y² − (dxz + dyz)/2 − dz² is +0.01, with z along the axis of Vzz. These counts move charge from anions to cations, so they compare only between sites with like neighbours, and to about 0.03 electron. A positive imbalance makes Vzz more positive, but uneven p orbitals, which aren't counted, often outweigh it.", "Where the asymmetry is near 1, Vzz's sign and axis say little."]}, "run_times": {"this_property": ["r²SCAN+rVV10 single point with electric field gradients (32 atoms, 48 k-points, spin-polarised): 56 s on 16 vCPUs (AMD EPYC).", "r²SCAN+rVV10 single point (32 atoms, 48 k-points, spin-polarised): 83 s on 16 vCPUs (AMD EPYC).", "Together these used 37 vCPU-minutes."]}}